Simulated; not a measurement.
{"formula": "C32H20N4", "space_group": "P-1", "property": "band gap", "method": {"name": "HSE06, without phonons or spin–orbit coupling, but for the values that name the coupling", "program": "dft", "known_error": ""}, "notes": ["Coordinates of k are in the reciprocal axes of the conventional cell."], "values": {"band_gap_eV": 2.3, "gap_type": "indirect", "valence_top_at": "zone-boundary point k = (0, 0, 0.5)", "conduction_bottom_at": "zone-boundary point k = (0.5, 0, 0)", "least_direct_gap_eV": 2.47, "least_direct_gap_at": "zone-boundary point k = (0, 0.5, −0.5)", "band_gap_with_spin_orbit_eV": 2.3}, "structure": {"cell": {"a": 5.939, "b": 9.423, "c": 10.474, "alpha": 96.14, "beta": 99.18, "gamma": 101.2}, "sites": [["C", "2i", 0.0259, 0.3039, 0.1325], ["C", "2i", 0.0582, 0.0733, 0.0085], ["C", "2i", 0.0787, 0.4626, 0.8419], ["C", "2i", 0.1521, 0.603, 0.213], ["C", "2i", 0.1424, 0.6119, 0.8833], ["C", "2i", 0.2128, 0.9489, 0.8642], ["C", "2i", 0.2279, 0.0888, 0.9292], ["C", "2i", 0.2411, 0.8, 0.6566], ["C", "2i", 0.2578, 0.3688, 0.1853], ["C", "2i", 0.2848, 0.1768, 0.536], ["C", "2i", 0.3207, 0.5189, 0.2253], ["C", "2i", 0.3106, 0.0334, 0.3315], ["C", "2i", 0.3387, 0.9114, 0.7624], ["C", "2i", 0.3645, 0.7709, 0.5593], ["C", "2i", 0.4098, 0.1467, 0.4352], ["C", "2i", 0.4357, 0.006, 0.2347], ["H", "2i", 0.0651, 0.7374, 0.6486], ["H", "2i", 0.1369, 0.9686, 0.3278], ["H", "2i", 0.1989, 0.7194, 0.2469], ["H", "2i", 0.2085, 0.3963, 0.8523], ["H", "2i", 0.2853, 0.6859, 0.4778], ["H", "2i", 0.3212, 0.6642, 0.9271], ["H", "2i", 0.3407, 0.1864, 0.9121], ["H", "2i", 0.3852, 0.3009, 0.1988], ["H", "2i", 0.3574, 0.9207, 0.1532], ["H", "2i", 0.5003, 0.5695, 0.2691], ["N", "2i", 0.0376, 0.8498, 0.9034], ["N", "2i", 0.1849, 0.2036, 0.6188]], "relaxed_in": "r²SCAN+rVV10", "starting_structure": "a measured one from the Crystallography Open Database"}, "ground_state": {"method": "r²SCAN+rVV10", "program": "dft", "energy_above_hull_meV_per_atom": 232, "band_gap_eV": 1.78, "magnetic_order": "none"}, "notes_on_the_results": {"notes": ["Spin–orbit coupling doesn't change the gap in r²SCAN on this structure, and so is taken not to change HSE06's."]}, "run_times": {"this_property": ["HSE06 single point with band energies (56 atoms, 16 k-points, bands at 4 k-points): 21 s on 32 vCPUs (AMD EPYC).", "r²SCAN single point, 2 runs (56 atoms): 7 s (16 k-points) and 15 s (72 k-points) on 16 vCPUs (AMD EPYC).", "r²SCAN single point with band energies, 2 runs (56 atoms, 16 k-points): 11 s (bands at 29 k-points) and 29 s (bands at 93 k-points) on 16 vCPUs (AMD EPYC).", "r²SCAN+SOC single point with band energies (56 atoms, 16 k-points, with a search for the band edges over many further k-points): 66 s on 16 vCPUs (AMD EPYC).", "Together these used 45 vCPU-minutes.", "Of these, the runs added for a study of the band edges with spin–orbit coupling (methods run: r²SCAN, r²SCAN+SOC) used 34 vCPU-minutes.", "A calculation may also rest on runs that weren't added for it."]}}